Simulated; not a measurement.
{"formula": "NpCl6", "space_group": "R-3", "property": "magnetic ground state among collinear orders", "method": {"name": "r²SCAN+rVV10", "program": "dft", "known_error": "On compounds of Ce, Yb and the actinides in our tests, it told rightly whether a magnet has a net moment or is an antiferromagnet in 29 of 41, and gave moments to 30 of 43 that have no magnetic order."}, "notes": ["The moments are spins alone, and a site's is that within a sphere whose radius is about 0.4 of its atom's shortest bond.", "The values with spin–orbit coupling rest on a further run, with no atom moved and the spins started along c. All the others leave it out. A small change in an actinide's spin doesn't show that the coupling matters little.", "A partly filled 5f shell has several states in r²SCAN, and a calculation can end in one that is up to 0.1 eV per atom above the lowest, with another gap and another ranking of the magnetic orders.", "The moments on neptunium are the spins alone, without the orbital moment, which opposes the spin and is usually as large or larger. The real moments on neptunium, and their order, may be quite different, or they may vanish.", "r²SCAN puts the filled 5f levels of neptunium too high and the empty ones too low, so the real gap may be much wider than r²SCAN's, as it was by 1.5 to 2 eV in our tests of three dioxides.", "With spin–orbit coupling a gap in r²SCAN+rVV10 is usually too narrow, so it needn't be nearer the real one than the gap without."], "caution": "Some of these results are doubtful; see the notes after them.", "values": {"magnetic_order": "antiferromagnetic", "kind_of_order_is_decided_in_this_method": true, "net_moment_μB_per_formula_unit": 0.0, "site_moments_μB": {"Np": [1.36, -1.36], "Cl": [0.07, -0.07]}, "with_spin_orbit": {"sizes_of_spin_moments_μB": {"Np": 1.23}}, "without_it_on_the_same_k_points": {"sizes_of_spin_moments_μB": {"Np": 1.36}}, "list_of_orders": [{"order": "the ground state's order (spins opposed in none of the Np–Np pairs at 6.28 Å and all at 6.84 Å)", "energy_meV_per_magnetic_atom": -0.6}, {"order": "spins opposed in 2/3 of the Np–Np pairs at 6.28 Å and 2/3 at 6.84 Å", "energy_meV_per_magnetic_atom": -0.3}, {"order": "spins opposed in 2/3 of the Np–Np pairs at 6.28 Å and 1/3 at 6.84 Å", "energy_meV_per_magnetic_atom": -0.1}, {"order": "parallel spins", "energy_meV_per_magnetic_atom": 0}]}, "structure": {"cell": {"a": 6.28, "c": 17.398}, "sites": [["Np", "3a", 0, 0, 0], ["Cl", "18f", 0.0184, 0.3476, 0.585]], "relaxed_in": "r²SCAN+rVV10", "starting_structure": "a calculated one, made by putting other elements into a structure from the Materials Project or the Crystallography Open Database and relaxing it with the learned potential PET-OMat"}, "ground_state": {"method": "r²SCAN+rVV10", "program": "dft", "energy_above_hull_meV_per_atom": 0}, "notes_on_the_results": {"notes": ["By their coarse meshes of k-points, the list's energies can be several meV off.", "The lowest orders that were compared lie within 1 meV per magnetic atom of each other, so in this method the crystal would order only below about 10 K, if at all, unless other pairs of spins couple more strongly.", "Spins are parallel out to 6.28 Å, and opposed in all of the Np–Np pairs at 6.84 Å and in all at 9.29 Å. The spins form alternating (001) layers, 5.8 Å apart. With its spins parallel, the net moment is 1.00 μB per formula unit, which counts the spin outside the spheres too.", "This is the lowest state found from nine collinear starts. The list's distances and energies, per Np, are from rougher runs with fewer k-points, on the structure relaxed from parallel spins. With the full k-points, and relaxed only where that promised a gain, this state lies 0.6 meV per Np below parallel spins. Relaxing this order promised next to no gain, so its structure is the one to which the parallel start relaxed. The list leaves out the state without moments, which lies at +719."]}}